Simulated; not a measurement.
{"formula": "BaCuO2", "space_group": "P3_121", "property": "relaxed structure and formation energy", "method": {"name": "r²SCAN", "program": "dft", "known_error": "On oxides and halides in our tests, it missed measured formation enthalpies by 0.07 eV per atom and volumes by 1% on average. Its competing phases and elements may have used any of our builds. Put on one zero, their energies agreed within 0.13 meV per atom in nine of ten, but about one magnetic run in fifty ended in another state."}, "notes": ["A learned potential took the relaxation's first steps, and DFT finished it. No distortion of lower symmetry was looked for, except any that an order of spins or orbitals brings, so the crystal may be unstable against one.", "The hull is built from a list of measured and predicted phases of these elements, in the same method. Most of those were relaxed by a learned potential and then loosely by DFT, which in a few left the potential's cell as it was.", "In our tests the cohesive energies of 22 transition metals missed by 0.4 eV per atom on average, and a compound carries its elements' errors in proportion.", "The formation energy is relative to bcc Ba, fcc Cu and O₂ molecules.", "Without a U, r²SCAN can turn an insulating oxide or halide with moments into a metal.", "r²SCAN can give a metal moments that are too large, or that the real one lacks, and can choose the wrong order."], "caution": "Some of these results are doubtful; see the notes after them.", "structure": {"cell": {"a": 5.748, "c": 6.871}, "sites": [["Ba", "3a", 0.3487, 0, "1/3"], ["Cu", "3b", 0.3958, 0, "5/6"], ["O", "6c", 0.1419, 0.6925, 0.9633]], "relaxed_in": "r²SCAN", "before_relaxation": {"source": "a calculated one from the Alexandria database", "space_group": "P3_121", "cell": {"a": 5.789, "c": 6.985}, "sites": [["Ba", "3a", 0.3481, 0, "1/3"], ["Cu", "3b", 0.3893, 0, "5/6"], ["O", "6c", 0.1461, 0.6905, 0.9644]]}}, "values": {"formation_energy_eV_per_atom": -1.774, "energy_above_hull_meV_per_atom": 91, "cohesive_energy_eV_per_atom": 4.68, "band_gap_eV": 0.0, "states_at_fermi_level_per_eV_per_atom": 0.09, "unenhanced_sommerfeld_coefficient_mJ_per_K2_per_mol_of_atoms": 0.21, "density_g_per_cm3": 5.9, "volume_Å3_per_atom": 16.39, "magnetic_order": "ferromagnetic", "kind_of_order_is_decided_in_this_method": false, "net_moment_μB_per_formula_unit": 1.0, "dimensions_of_bonding": 3, "is_polar": false, "nearest_neighbours_Å": {"Cu–O": 1.86, "Ba–O": 2.67}, "neighbours": {"Ba": "8 O at 2.67 to 3.06 Å", "Cu": "4 O (2 at 1.86 and 2 at 2.03 Å) [CuO₄, with angles of 99, 101, 104 and 144°]", "O": "2 Cu at 1.86 and 2.03 Å (157° apart) and 4 Ba at 2.67 to 3.06 Å"}, "shortest_distances_of_other_pairs_Å": {"Ba–Cu": 3.23, "Cu–Cu": 3.82, "Ba–Ba": 3.97}, "lowest_mixture_of_other_formulas": [{"formula": "Ba2CuO3", "space_group": "Immm", "share_of_atoms": 0.5, "formation_energy_eV_per_atom": -2.188, "structure_is_from": "the Materials Project"}, {"formula": "BaCu2O3", "space_group": "Pmmn", "share_of_atoms": 0.5, "formation_energy_eV_per_atom": -1.489, "structure_is_by_analogy": true}], "energy_above_that_mixture_meV_per_atom": 65}, "notes_on_the_results": {"notes": ["The states at the Fermi level are averaged over about 0.1 eV. Its bands overlap so little that this average may be what gives it most of them, so they and the Sommerfeld coefficient are only rough.", "Through its 8 O, Ba shares faces with 4 Ba and 2 Cu, edges with 2 Ba and 4 Cu, and corners with 8 Ba and 2 Cu. Through its 4 O, Cu shares faces with 2 Ba, edges with 4 Ba, and corners with 2 Ba and 4 Cu (Cu–O–Cu 157°).", "The crystal lies 91 meV per atom above another structure of this formula, one from the Materials Project in space group Cmcm. That structure has a formation energy of −1.864 eV per atom and 16.5 Å³ per atom, and is listed with 8 atoms in its primitive cell. On its own mesh of k-points, that structure's gap is 1.0 eV in r²SCAN (a full calculation may find another magnetic order, and a gap that differs by about 1 eV).", "The magnetic order is undecided, since the lowest states are too close to rank with confidence.", "The gap depends on the order: in r²SCAN and on the same k-points, another state, with opposed spins and no net moment, has a gap of 0.25 eV.", "It has no gap, as the valence and conduction bands overlap, by at least 0.08 eV."]}, "run_times": {"relaxation_and_ground_state": ["The learned potential PET-MAD, first guess at the structure, which DFT may not use (12 atoms): 12 s on 4 vCPUs (Intel Xeon).", "r²SCAN single point, 3 runs (12 atoms): from 13 s (144 k-points, light settings) to 21 s (144 k-points, spin-polarised, light settings) on 4 vCPUs (AMD EPYC), summing to 52 s.", "r²SCAN single point, 13 runs (spin-polarised): from 14 s (24 atoms, 72 k-points, light settings) to 2.0 min (48 atoms, 144 k-points) on 16 vCPUs (AMD EPYC), summing to 6.7 min.", "r²SCAN relaxation, 3 runs (spin-polarised): from 21 s (12 atoms, 243 k-points, 6 steps) to 86 s (48 atoms, 30 k-points, 7 steps) on 16 vCPUs (AMD EPYC), summing to 2.5 min.", "r²SCAN single point with band energies, 4 runs (12 atoms, 576 k-points, spin-polarised): from 20 s (bands at 11 k-points) to 57 s (bands at 396 k-points) on 16 vCPUs, summing to 2.3 min.", "Together these used 3.1 vCPU-hours."]}}